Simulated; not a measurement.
{"formula": "Ba2GaAsO", "space_group": "P2_1/m", "property": "phonon spectrum", "method": {"name": "harmonic phonons by finite displacements in r²SCAN+rVV10", "program": "The DFT code for the forces and phonopy 4.13 for the interpolation, with our own scripts for the force constants and sums", "known_error": "In our tests of r²SCAN on insulators without moments, the highest optical frequency at Γ, without any longitudinal shift, was typically 1.3% from the measured one (91 crystals) and the entropy at 298 K 1.2% (62), with nine in ten within about 6 and 4%, but one soft polar mode was 30% too low."}, "notes": ["The force constants are from frozen waves at 8 distinct wavevectors, on a superlattice that is at least 8 Å across. The softest waves were calculated again with more k-points.", "The band gap in r²SCAN+rVV10 is too small for Born charges, so the LO–TO splitting is left out near Γ, and the top of each band of modes may be too low. So may the highest frequency, and any gap between the bands may be too wide or not be real.", "On a superlattice under 10 Å across the displacements may be off by 5% or more, since it has few of the long waves on which they rest.", "The sums over the modes are given whether or not the crystal survives to each temperature, and leave out anharmonicity and thermal expansion.", "An instability between the calculated wavevectors could be missed, as could a weak one to a uniform strain.", "The Debye temperature is that of a Debye spectrum with the same mean frequency, and can lie far from the usual one, which rests on the sound waves.", "The dispersion's lines are in the reciprocal axes of the conventional cell, and run from Γ up to the wave that doubles the primitive cell. A point with * is interpolated, which is least sure for the lowest branches, and can make a real mode imaginary. On a superlattice under 10 Å across, a low mode with * can be off by half or more, as one was in our test of HfVGe. Without the LO–TO splitting, its longitudinal modes may be too low at ζ = 0, and any interpolated point is less sure.", "Wavevectors q are in the reciprocal axes of the conventional cell."], "caution": "Some of these results are doubtful; see the notes after them.", "values": {"has_imaginary_modes": false, "highest_frequency_cm-1": 530, "optical_frequencies_at_gamma_cm-1": [39, 42, 65, 65, 77, 79, 79, 98, 99, 100, 103, 109, 114, 120, 124, 125, 133, 158, 165, 170, 173, 238, 263, 288, 290, 496, 500], "frequencies_at_zone_boundary_cm-1": {"q = (0, 0, 1/2)": [15, 28, 43, 48, 52, 61, 64, 65, 76, 86, 91, 91, 102, 102, 108, 112, 126, 130, 130, 131, 160, 170, 171, 180, 258, 265, 288, 290, 497, 510], "q = (1/2, 0, 1/2)": [43, 45, 51, 52, 58, 67, 70, 73, 82, 86, 91, 94, 105, 109, 111, 118, 123, 124, 128, 130, 155, 170, 172, 172, 247, 275, 289, 291, 509, 515], "q = (1/2, 0, 0)": [44, 45, 49, 51, 61, 69, 75, 76, 83, 84, 92, 97, 98, 107, 111, 111, 126, 127, 129, 130, 161, 165, 172, 175, 247, 266, 289, 291, 504, 530], "q = (1/2, 1/2, 1/2)": [45, 45, 65, 65, 75, 75, 80, 80, 95, 95, 103, 103, 109, 109, 118, 118, 129, 129, 142, 142, 154, 154, 165, 165, 241, 241, 330, 330, 479, 479], "q = (1/2, 1/2, 0)": [49, 49, 61, 61, 75, 75, 81, 81, 96, 96, 100, 100, 114, 114, 117, 117, 131, 131, 138, 138, 155, 155, 164, 164, 241, 241, 330, 330, 479, 479], "q = (0, 1/2, 0)": [51, 51, 61, 61, 66, 66, 82, 82, 92, 92, 101, 101, 115, 115, 120, 120, 123, 123, 138, 138, 154, 154, 171, 171, 247, 247, 340, 340, 482, 482], "q = (0, 1/2, 1/2)": [53, 53, 61, 61, 65, 65, 80, 80, 93, 93, 106, 106, 112, 112, 121, 121, 123, 123, 141, 141, 152, 152, 170, 170, 248, 248, 339, 339, 482, 482]}, "dispersion_cm-1": {"(ζ, 0, 0)": {"ζ = 0": [0, 0, 0, 39, 42, 65, 65, 77, 79, 79, 99, 99, 100, 103, 109, 114, 120, 124, 125, 133, 158, 165, 170, 173, 238, 263, 288, 290, 496, 500], "ζ = 1/4*": [23, 28, 41, 53, 59, 62, 74, 75, 78, 79, 92, 97, 102, 105, 111, 113, 122, 125, 129, 131, 159, 166, 171, 173, 243, 265, 289, 291, 498, 517], "ζ = 1/2": [44, 45, 49, 51, 61, 69, 75, 76, 83, 84, 92, 97, 98, 107, 111, 111, 126, 127, 129, 130, 161, 165, 172, 175, 247, 266, 289, 291, 504, 530]}, "(0, ζ, 0)": {"ζ = 0": [0, 0, 0, 39, 42, 65, 65, 77, 79, 79, 99, 99, 100, 103, 109, 114, 120, 124, 125, 133, 158, 165, 170, 173, 238, 263, 288, 290, 496, 500], "ζ = 1/4*": [37, 41, 46, 49, 61, 68, 75, 80, 81, 90, 96, 102, 103, 111, 115, 120, 122, 124, 138, 138, 155, 160, 167, 169, 240, 257, 314, 316, 488, 491], "ζ = 1/2": [51, 51, 61, 61, 66, 66, 82, 82, 92, 92, 101, 101, 115, 115, 120, 120, 123, 123, 138, 138, 154, 154, 171, 171, 247, 247, 340, 340, 482, 482]}, "(0, 0, ζ)": {"ζ = 0": [0, 0, 0, 39, 42, 65, 65, 77, 79, 79, 99, 99, 100, 103, 109, 114, 120, 124, 125, 133, 158, 165, 170, 173, 238, 263, 288, 290, 496, 500], "ζ = 1/4*": [9, 24, 33, 35, 49, 64, 65, 68, 80, 85, 92, 100, 100, 103, 105, 112, 125, 126, 128, 132, 159, 168, 171, 176, 246, 265, 288, 290, 496, 506], "ζ = 1/2": [15, 28, 43, 48, 52, 61, 64, 65, 76, 86, 91, 91, 102, 102, 108, 112, 126, 130, 130, 131, 160, 170, 171, 180, 258, 265, 288, 290, 497, 510]}}, "density_of_states": {"bin_width_cm-1": 40, "percent_of_modes": [3, 23, 26, 19, 9, 0, 6, 4, 3, 0, 0, 0, 6, 0]}, "mean_frequency_cm-1": 153, "mean_frequency_by_element_cm-1": {"Ba": 88, "Ga": 147, "As": 116, "O": 325}, "debye_temperature_of_the_mean_frequency_K": 293, "widest_gap_cm-1": 138, "branch_groups": [{"branches": 20, "range_cm-1": [0, 144], "kinetic_energy_percent": {"Ba": 56, "As": 27, "Ga": 16}}, {"branches": 4, "range_cm-1": [151, 180], "kinetic_energy_percent": {"Ga": 60, "Ba": 18, "As": 15}}, {"branches": 2, "range_cm-1": [238, 275], "kinetic_energy_percent": {"O": 89}}, {"branches": 2, "range_cm-1": [288, 340], "kinetic_energy_percent": {"O": 96}}, {"branches": 2, "range_cm-1": [478, 530], "kinetic_energy_percent": {"O": 85, "Ga": 15}}], "zero_point_energy_meV_per_atom": 28.4, "vibrational_free_energy_meV_per_atom": {"50 K": 27, "100 K": 22, "200 K": -3, "298 K": -38, "600 K": -189, "1000 K": -449}, "vibrational_entropy_J_per_K_mol_atoms": {"50 K": 6.2, "100 K": 16.0, "200 K": 29.9, "298 K": 39.0, "600 K": 55.8, "1000 K": 68.4}, "isochoric_heat_capacity_J_per_K_mol_atoms": {"50 K": 10.5, "100 K": 17.5, "200 K": 22.0, "298 K": 23.4, "600 K": 24.5, "1000 K": 24.8}, "isochoric_specific_heat_at_298_K_J_per_g_K": 0.269, "mean_on_site_force_constant_N_per_m": {"Ba": 75, "Ga": 123, "As": 65, "O": 113}, "rms_displacement_along_one_axis_at_298_K_Å": {"Ba": 0.115, "Ga": 0.11, "As": 0.109, "O": 0.119}, "rms_displacement_along_one_axis_at_0_K_Å": {"Ba": 0.041, "Ga": 0.046, "As": 0.047, "O": 0.065}, "rms_displacement_by_axis_at_298_K_Å": {"Ba": {"a": 0.13, "b": 0.1, "c": 0.117}, "Ga": {"a": 0.106, "b": 0.122, "c": 0.105}, "As": {"a": 0.112, "b": 0.098, "c": 0.118}, "O": {"a": 0.12, "b": 0.103, "c": 0.14}}}, "structure": {"cell": {"a": 6.519, "b": 4.44, "c": 9.445, "beta": 100.71}, "sites": [["Ba", "2e", 0.1923, 0.25, 0.401], ["Ba", "2e", 0.6995, 0.25, 0.9379], ["Ga", "2e", 0.6692, 0.25, 0.3177], ["As", "2e", 0.1481, 0.25, 0.7795], ["O", "2e", 0.4045, 0.25, 0.1934]], "relaxed_in": "r²SCAN+rVV10", "starting_structure": "a calculated one from the Alexandria database"}, "ground_state": {"method": "r²SCAN+rVV10", "program": "dft", "energy_above_hull_meV_per_atom": 67, "magnetic_order": "none"}, "notes_on_the_results": {"notes": ["With so small a gap the electrons are smeared by 0.15 eV, as a metal's are, which can put some of them across it.", "The zone's boundary is listed only where a wave doubles the cell. The softest mode there has 57% of its kinetic energy on Ba, 19% on As and 17% on Ga, and moves the atoms mostly along a.", "The remaining notes are on the crystal's structure and ground state.", "In r²SCAN+rVV10, a gap as narrow as this crystal's is often half the real one, or less."]}, "run_times": {"this_property": ["r²SCAN+rVV10 single point, 94 runs: from 17 s (10 atoms, 288 k-points) to 2.1 min (20 atoms, 320 k-points) on 16 vCPUs, summing to 77 min.", "phonopy, phonon spectrum and thermal properties from given force constants (10 atoms): 2 s on 4 vCPUs (AMD EPYC).", "phonopy, phonon density of states from given force constants (10 atoms): 2 s on 4 vCPUs (AMD EPYC).", "phonopy, phonon dispersion from given force constants (10 atoms): 2 s on 4 vCPUs (AMD EPYC).", "Together these used 21 vCPU-hours."]}}